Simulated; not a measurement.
{"molecule": "SiCl2(NH3)", "what": "The cross section and rate for the ionisation of amminedichlorosilicon by electrons, with its polarisability, in the gas", "formula": "H3Cl2NSi", "ligands": {"NH3": "ammine"}, "about": "Each species is calculated as one molecule in vacuum, in its lowest form found. Molecules are chosen to fill series, and some have never been made.", "series": ["The ions of MCl2(NH3), in the gas", "The ions of SiCl2L (L neutral), in the gas", "The ions of SiClₙ(NH3), in the gas"], "method": {"structure": "The lowest form found of the neutral, a singlet, from starts that the learned potential OrbMol-v2 proposed. It was relaxed in ωB97X-D3(BJ), in PySCF.", "cross_section": "The binary-encounter-Bethe (BEB) model of Kim and Rudd (Phys. Rev. A 50, 3954), a formula with no fitted constant, on the binding and kinetic energies of Hartree–Fock orbitals from PySCF 2.15.1. Those are in def2-TZVP. The level with the largest share (95%) of the orbital that ωB97X-D3(BJ)'s ion lacks is moved to ωB97M-V's vertical ionisation energy, as is any that lies above that, and the others keep Hartree–Fock's energies, which are often too deep. The rates depend strongly on those levels, so they're rougher than the peak. It's the total over all the ions that a collision gives, but leaves out excitation followed by autoionisation. Orbitals of like energies are listed together. Atoms beyond Ne have that basis uncontracted, and SBKJC core potentials, after Huo and Kim (Chem. Phys. Lett. 319, 576). Ionisation from those cores is left out.", "on_G₀W₀'s_levels": "The same sum, on ωB97X-D3(BJ)'s orbitals in that basis, with their binding energies from PySCF's G₀W₀ (density-fitted, by analytic continuation), and with no level moved. Each estimates a band of the photoelectron spectrum, without spin–orbit coupling, though beyond about 20 eV a real band often breaks up into satellites. Levels that DFT puts deeper than 40 eV only keep DFT's energies, and are marked so. A level's make-up is Löwdin's, in the free atoms' orbitals.", "dipole_and_polarisability": "ωB97M-V without its VV10 term, in PySCF, with all electrons in x2c-TZVPPall and diffuse functions. The polarisability is the electronic part alone, from the dipole in small static fields."}, "checks_against_measurements": ["On 13 measured peak cross sections of main-group molecules (etchants, CO2 and halides of Si, Ga, Ge and Sn), BEB on Hartree–Fock's levels is off by a mean of 1.54 Å² (20.6%), and it misses the limits that were set beforehand (20% in values, 50% in their differences, and 85% of those with the right sign). Its mean signed error is -9.8%, and its largest is 3.71 Å². Its differences between related molecules are 38% off, and 10 of the 11 that are clearly not zero have the right sign. On those 13, BEB on G₀W₀'s levels is off by 22.7%, and misses the limits too. On 7 more (alcohols, oxides of nitrogen and C2H2), which are too few to judge, the two are off by 12.5% and 20.6%, or 16.1% and 19.5% with a rough value for SiMe4.", "The rates, and the cross sections away from the peak, aren't checked.", "On 240 measured photoelectron bands up to 20 eV, of 50 small closed-shell molecules with no metal (matched in order), G₀W₀ is off by a mean of 0.24 eV (1.6%) and at most 1.0 eV, which passes the limit of 3% that was set beforehand. On 58 measured first bands of closed shells, many with heavy atoms, G₀W₀ is off by a mean of 0.15 eV (1.3%) and at most 0.5 eV, which passes the limit of 3% that was set beforehand. Radicals' aren't checked.", "On 16 measured polarisabilities (of hydrides, halides, three metallocenes and OsO4), ωB97M-V is off by a mean of 0.31 Å³ (3.6%), which passes the limit of 6% that was set beforehand, as do its trends. It had no case like this one, so this counts as unchecked."], "vertical_ionisation_energy_eV": {"ωB97M-V": 8.61, "PBE0-D3(BJ)": 8.44, "r²SCAN-D4": 8.31, "B2GP-PLYP-D3(BJ)": 8.5, "CCSD(T)": 8.62}, "Hartree–Fock_orbitals_[binding_eV,kinetic_eV,electrons]": [[8.7, 17.4, 2, "moved to the ionisation energy"], [11.6, 24.4, 2], [12.2, 24.2, 4], [13.0, 20.4, 2], [13.8, 22.4, 2], [15.1, 28.1, 2], [18.8, 24.4, 2], [20.3, 36.3, 4], [28.7, 14.8, 2], [29.4, 13.9, 2], [34.4, 48.7, 2], [426.1, 601.8, 2]], "BEB_cross_section_Å²": {"10 eV": 0.374, "12 eV": 0.938, "15 eV": 2.68, "20 eV": 5.62, "30 eV": 9.53, "50 eV": 12.4, "70 eV": 12.8, "100 eV": 12.2, "200 eV": 9.29, "500 eV": 5.29, "1000 eV": 3.17}, "its_peak": {"eV": 66, "Å²": 12.8}, "BEB_rate_coefficient_for_Maxwellian_electrons_m³_per_s": {"kT = 2 eV": {"value": 5.5e-16, "with_the_methods'_highest_and_lowest_ionisation_energies": [5.5e-16, 6.4e-16]}, "kT = 3 eV": {"value": 3.7e-15, "with_the_methods'_highest_and_lowest_ionisation_energies": [3.7e-15, 4.1e-15]}, "kT = 5 eV": {"value": 2.1e-14, "with_the_methods'_highest_and_lowest_ionisation_energies": [2.1e-14, 2.3e-14]}, "kT = 10 eV": {"value": 1e-13, "with_the_methods'_highest_and_lowest_ionisation_energies": [9.9e-14, 1e-13]}}, "on_G₀W₀'s_levels": {"G₀W₀_levels_[binding_eV,kinetic_eV,electrons,make-up]": [[8.7, 18.9, 2, "34% Si 3s, 32% Si 3p"], [10.9, 24.6, 2, "99% Cl 3p"], [11.4, 23.5, 2, "99% Cl 3p"], [11.5, 25.9, 2, "88% Cl 3p"], [12.2, 20.3, 2, "86% Cl 3p"], [13.0, 22.4, 2, "83% Cl 3p"], [14.1, 29.0, 2, "43% Cl 3p, 33% N 2p"], [17.2, 23.1, 2, "38% N 2p, 27% Si 3s"], [19.1, 36.9, 4, "66% N 2p, 30% H 1s"], [24.1, 14.9, 2, "89% Cl 3s"], [24.8, 13.9, 2, "80% Cl 3s"], [30.3, 49.3, 2, "60% N 2s, 32% H 1s"], [394.7, 601.3, 2, "100% N 1s", "DFT's"]], "BEB_cross_section_Å²": {"10 eV": 0.342, "12 eV": 1.09, "15 eV": 3.23, "20 eV": 6.5, "30 eV": 10.8, "50 eV": 13.9, "70 eV": 14.2, "100 eV": 13.4, "200 eV": 10.1, "500 eV": 5.73, "1000 eV": 3.42}, "its_peak": {"eV": 64, "Å²": 14.2}, "BEB_rate_coefficient_for_Maxwellian_electrons_m³_per_s": {"kT = 2 eV": 6.1e-16, "kT = 3 eV": 4.3e-15, "kT = 5 eV": 2.4e-14, "kT = 10 eV": 1.1e-13}, "agreement": "Its first level, at 8.66 eV, is 1% above ωB97M-V's vertical ionisation energy. Its peak is 11% above that on Hartree–Fock's levels, and its rate at kT = 3 eV is 15% above theirs."}, "in_ωB97M-V": {"dipole_moment_D": 5.48, "mean_polarisability_Å³": 11.1}, "atoms_in_ωB97X-D3(BJ)_Å": "Si 0.000 0.000 0.000; Cl 2.124 0.242 0.006; Cl -0.542 1.542 -1.378; N -0.103 1.380 1.492; H -1.063 1.671 1.655; H 0.441 2.190 1.203; H 0.289 1.014 2.356", "run_times": ["ωB97X-D3(BJ) relaxations of a neutral species, with its vibrations, and its single points in four functionals and with spin–orbit coupling, and its ions at that structure, its Hartree–Fock orbitals and its dipole in small fields, in PySCF (7 atoms): 302 s on 4 vCPUs (AMD EPYC).", "ωB97X-D3(BJ) single points of a neutral and its cation, with the neutral's Hartree–Fock orbitals and G0W0 levels, in PySCF (7 atoms): 51 s on 4 vCPUs (Intel Xeon)."]}